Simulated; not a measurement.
{"film": "amorphous In–Ga–Zn oxide (In:Ga:Zn = 10:1:1)", "defect": "one H in an oxygen vacancy", "method": "Plane-wave PAW DFT in VASP 6.6.1, with the potentials In_d, Ga_d_GW, Zn, O and H, at 450 eV, in a periodic amorphous cell of about 72 metal atoms, made self-consistent at the one k-point (¼, ¼, ¼). Each run begins with a rough one in PBEsol, which in a charged cell gives a BRMIX warning, as it starts from neutral atoms. Every run is a single point at a structure that r²SCAN relaxed in our DFT code, in a cell that a learned potential had quenched. A defect's structure is a minimum from a search about one site. It needn't be the lowest there, nor its charge the stable one. The cell has one defect for about 100 O, and a uniform background cancels any charge. Its O are matched to the perfect film's by the least movement, which also names any vacant site, and a distance from the defect is from the nearest of that site and its H. r²SCAN and LAK are meta-GGAs, and HSE06 is a screened hybrid. A quadrupole coupling, as NMR sees it, is C_Q = eQV_zz/h, where V_zz is the largest principal value in size of the electric field gradient at the nucleus, with the atoms at rest and no spin. η is that tensor's asymmetry, from 0 to 1, and near 1 the sign of C_Q means little. Q is 2.85783 for ²H, −25.58 for ¹⁷O, 772 for ¹¹⁵In, 107 for ⁷¹Ga and 122 for ⁶⁷Zn, in mb (Pyykkö, Mol. Phys. 116, 1328, 2018), the last good to 8%. The cores are frozen, so their polarisation is left out. The atoms described are any H, any hydroxyl's O, the nearest metal to any H on metal and, where electrons are trapped, the nearby metal or pair of metals whose spheres gain most s electrons in r²SCAN. Beside an H, those must also match the metals that hold the electrons in our DFT code. If that leaves no O or no metal, the most changed one is added, which is that within 4 Å whose 1s level the defect moves most, up or down. In, Ga and Zn count as bonded to O within 2.65, 2.35 and 2.5 Å, and to H within 2.45, 2.2 and 2.25, and H to O within 1.3.", "film's_making": "The film is modelled by 7 cubic, periodic and stoichiometric cells of 177 atoms, with no surface and no hydrogen of their own. A learned potential cooled each from a melt, at 30 K/ps from 1,900 to 700 K, at no pressure. Most compositions were cooled more slowly, but those like this one then tend to crystallise. 1 more of this film's cells was dropped for beginning to crystallise. r²SCAN relaxed the cells to zero pressure, though a cube keeps a shear stress of about 1 GPa, and aged them: it put a vacancy (neutral, and +2) or a proton at each O, or a hydride beside each metal atom, relaxed, undid that and relaxed again, and kept any form that was over 0.04 eV lower with no O–O or metal–metal bond. A wider search can still find lower ones. A sputtered or ALD film isn't made so, and its structure may differ.", "known_errors": "Against PySCF's r²SCAN with all electrons in 11 small molecules, the gradients at In, Ga and Zn were on average 10 to 12% too small with the usual potentials, and 2 to 4% with semicore ones, which free the next s and p shells. With either they were about 4% too small at O, and 3% too large at H. In four cells of amorphous InGaZnO₄, semicore potentials raised In's by 10%, Ga's by 9% and Zn's by 4%. No value here is corrected for that. In five defects' cells with the usual potentials, a cutoff of 600 eV or four k-points moved an element's in r²SCAN by under 1% on average. No larger cell was tried, and no second code has repeated a film.", "lab_check": "Against seven measured couplings of Zn, Ga and O in crystalline oxides and hydroxides, r²SCAN's median miss was 20%, which misses our bar of 15%, LAK's 20% and HSE06's 18%. r²SCAN's were 20 to 26% too small at three Ga, 43% at the one Zn, and up to 17% too large at three O. With semicore potentials, which we tried afterwards, its median miss was 18%. We found none at In or H, or in a film.", "series": "Quadrupole couplings: single H atoms in oxygen vacancies in amorphous In–Ga–Zn oxide (In:Ga:Zn = 10:1:1)", "cell": {"name": "cell 7, site 116", "atoms_with_no_defect": "In60 Ga6 Zn6 O105", "side_Å": 13.43, "film's_density_g/cm³": 6.57}, "charge": "+1", "hydrogen_is": "H on metal", "metals_about_the_vacant_site_in_the_perfect_film": "In3Ga", "atoms_within_4_Å_of_the_defect_or_described_below,_by_their_numbers_in_this_cell,_xyz_in_Å": "the vacant site: -0.06 -0.31 0.15; H 176: 0.00 0.00 0.00; Ga 62: -0.44 1.29 0.92; In 16: 1.06 -0.54 -1.77; In 32: -2.29 -0.71 -0.89; O 87: 1.33 -2.30 -0.67; O 96: -2.42 1.04 0.16; O 81: 1.44 1.70 1.56; In 51: 0.16 -2.96 0.88; O 156: -1.77 -2.53 -0.04; O 168: -1.04 -0.79 -2.51; O 74: -0.90 0.96 2.68; O 160: 0.74 1.34 -2.67; O 104: -0.63 3.03 0.32; O 139: -1.03 -2.18 2.68; O 77: 3.03 0.24 -1.38; In 22: 3.15 1.29 0.45; Zn 71: -2.70 -2.56 1.72", "about_this_form": ["This form is a minimum in r²SCAN, but not in HSE06. Relaxing it in HSE06 in our DFT code led to another structure, with a move of 0.6 Å. All values here, HSE06's included, are at r²SCAN's structure."], "nuclei": [{"nucleus": "²H of atom 176", "is": "an H on metal", "neighbours_(and_how_many_O_each_metal_has)": "Ga at 1.64 Å (4 O), In at 2.14 Å (5 O); nearest O at 2.64 and 2.72 Å", "C_Q_MHz": {"r²SCAN": 0.065, "LAK": 0.068, "HSE06": 0.067}, "η": {"r²SCAN": 0.12, "LAK": 0.12, "HSE06": 0.12}}, {"nucleus": "¹⁷O of atom 87", "is": "the most changed O within 4 Å", "neighbours_(and_how_many_O_each_metal_has)": "In at 2.05 Å (5 O), In at 2.09 Å (5 O), In at 2.18 Å (5 O)", "from_the_defect_Å": 2.56, "in_the_perfect_film": "In at 2.05 Å (5 O), In at 2.11 Å (5 O), In at 2.12 Å (6 O)", "moved_from_there_Å": 0.17, "in_the_perfect_film_in_r²SCAN": {"C_Q_MHz": -5.06, "η": 0.85}, "C_Q_MHz": {"r²SCAN": 5.65, "LAK": 5.22, "HSE06": 5.98}, "η": {"r²SCAN": 0.81, "LAK": 0.84, "HSE06": 0.8}}, {"nucleus": "⁷¹Ga of atom 62", "is": "the nearest metal to an H on metal", "neighbours": "O at 1.85, 1.85, 2.03 and 2.13 Å; H at 1.64 Å; nearest metal In at 3.03 Å", "from_the_defect_Å": 1.64, "in_the_perfect_film": "O at 1.84, 1.85, 1.86, 2.01 and 2.21 Å; nearest metal In at 3.06 Å", "moved_from_there_Å": 0.11, "in_the_perfect_film_in_r²SCAN": {"C_Q_MHz": 19.2, "η": 0.71}, "C_Q_MHz": {"r²SCAN": 17.1, "LAK": 17.4, "HSE06": 17.5}, "η": {"r²SCAN": 0.46, "LAK": 0.45, "HSE06": 0.49}}], "other_atoms_within_4_Å": {"columns": "the atom (and its neighbours), its distance from the defect in Å, C_Q in MHz in the perfect film in r²SCAN, the same here in r²SCAN, LAK and HSE06, and η here in r²SCAN", "rows": ["In 16 (5 O and 1 H, was 6 O) 2.14 -166 -199 -199 -214 0.89", "In 32 (4 O, was 5 O) 2.49 220 246 242 258 0.43", "O 96 (In3Ga) 2.64 1.73 -2.03 -1.78 -2.24 0.44", "O 81 (In3Ga) 2.72 -2.74 -2.59 -2.41 -2.74 0.19", "In 51 (5 O) 2.75 285 -188 -185 -201 0.69", "O 156 (In3Zn) 2.81 1.27 1.28 1.19 1.40 0.83", "O 168 (In3Zn) 2.83 3.04 3.56 3.30 3.80 0.65", "O 74 (In3Ga) 2.95 -2.24 -2.73 -2.58 -2.87 0.11", "O 160 (In2Zn) 3.08 3.43 3.53 3.20 3.76 0.50", "O 104 (In2Ga) 3.11 4.71 4.75 4.30 5.09 0.05", "O 139 (In2GaZn) 3.29 -1.18 1.91 1.61 2.12 0.78", "O 77 (In4) 3.33 -1.01 -0.80 -0.67 -0.90 0.60", "In 22 (5 O) 3.44 162 171 167 180 0.64", "Zn 71 (4 O) 3.80 30.3 26.8 27.3 27.4 0.71"]}, "run_times": ["r²SCAN ground state, with core levels and field gradients, in VASP, 2 runs (177 atoms): 856 to 959 s each on 16 vCPUs (AMD EPYC, Intel Xeon).", "LAK ground state, with core levels and field gradients, in VASP (177 atoms): 747 s on 16 vCPUs (AMD EPYC).", "HSE06 ground state, with core levels and field gradients, in VASP (177 atoms): 3,606 s on 16 vCPUs (AMD EPYC)."]}